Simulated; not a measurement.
{"formula": "Li5Fe5Si7O24", "space_group": "P1", "property": "effective masses", "method": {"name": "r²SCAN+U without spin–orbit coupling or phonons, as the bare bands' conductivity masses, averaged over each edge's carriers at 300 K", "program": "The DFT code and BoltzTraP2 26.3.1"}, "notes": ["A carrier's mass is the harmonic mean over directions.", "The distance to the next band is the least at one k-point, among the states within 0.1 eV of the edge.", "A density-of-states mass is that of one band with both spins which would hold as many carriers.", "The moments are held in their order, which a real crystal may have lost at 300 K. Another order, even of nearly the same energy, can halve or double a heavy mass.", "Values are capped at 50 mₑ. A heavier mass is only rough, and the interpolation's noise can make it far too light.", "These masses can depend strongly on the U, and with the same U two codes differed by a quarter in one of our tests. Real carriers in such a crystal may hop as small polarons, which are left out.", "Coordinates of k are in the reciprocal axes of the conventional cell.", "The remaining notes are on the crystal's structure and ground state.", "In our tests on oxides, the gap in r²SCAN with a U missed measured ones by 0.5 eV on average, and was about as often too wide as too narrow.", "r²SCAN+U can choose the wrong magnetic order, or give one to a crystal that really has none."], "caution": "Some of these results are doubtful; see the notes after them.", "values": {"electron_mass_mₑ": "over 50", "electron_masses_by_direction_mₑ": {"along a": "over 50", "at 3° from c": "over 50", "at 3° from the normal to the ac plane": "over 50"}, "electron_density_of_states_mass_mₑ": 14, "effective_density_of_conduction_states_at_300_K_per_cm3": 1.3e+21, "conduction_bottom_at": "Γ", "distance_to_the_next_conduction_band_of_its_spin_eV": 0.14, "distance_to_the_conduction_bottom_of_the_other_spin_eV": 0.17, "hole_mass_mₑ": 7.6, "hole_masses_by_direction_mₑ": {"along b": 3.2, "at 3° from the normal to the ab plane": 14, "at 3° from a": "over 50"}, "hole_density_of_states_mass_mₑ": 4.4, "effective_density_of_valence_states_at_300_K_per_cm3": 2.3e+20, "valence_top_at": "zone-boundary point k = (0.5, 0.5, 0)", "distance_to_the_next_valence_band_of_its_spin_eV": 0.16, "distance_to_the_valence_top_of_the_other_spin_eV": 0.18}, "structure": {"cell": {"a": 7.705, "b": 7.788, "c": 9.352, "alpha": 88.24, "beta": 89.58, "gamma": 89.2}, "sites": [["Li", "1a", 0, 0, 0], ["Li", "1a", 0.0939, 0.6732, 0.7279], ["Li", "1a", 0.302, 0.2614, 0.2687], ["Li", "1a", 0.5035, 0.5098, 0.2642], ["Li", "1a", 0.7858, 0.2366, 0.9842], ["Fe", "1a", 0.1008, 0.1074, 0.73], ["Fe", "1a", 0.3841, 0.1835, -0.0046], ["Fe", "1a", 0.6046, 0.3949, 0.5242], ["Fe", "1a", 0.8814, 0.3221, 0.254], ["Fe", "1a", 0.9588, 0.616, 0.9909], ["Si", "1a", 0.1315, 0.8198, 0.4718], ["Si", "1a", 0.1828, 0.4128, 0.4893], ["Si", "1a", 0.3708, 0.5964, 0.0104], ["Si", "1a", 0.4353, 0.8792, 0.2497], ["Si", "1a", 0.6553, 0.6868, 0.7729], ["Si", "1a", 0.6839, 0.0848, 0.7562], ["Si", "1a", 0.8361, 0.9052, 0.2418], ["O", "1a", 0.0858, 0.322, 0.3589], ["O", "1a", 0.1212, 0.6135, 0.5113], ["O", "1a", 0.1255, 0.9046, 0.6261], ["O", "1a", 0.1535, 0.3166, 0.6414], ["O", "1a", 0.1943, 0.6365, 0.9241], ["O", "1a", 0.2041, 0.0897, 0.9066], ["O", "1a", 0.3134, 0.8608, 0.3907], ["O", "1a", 0.3817, 0.4033, 0.4293], ["O", "1a", 0.3754, 0.4041, 0.0864], ["O", "1a", 0.3951, 0.0634, 0.1753], ["O", "1a", 0.3894, 0.7148, 0.1529], ["O", "1a", 0.5432, 0.6266, 0.9153], ["O", "1a", 0.5799, 0.185, 0.8826], ["O", "1a", 0.5963, 0.5806, 0.6397], ["O", "1a", 0.6157, 0.8904, 0.7456], ["O", "1a", 0.6392, 0.8541, 0.2901], ["O", "1a", 0.6713, 0.1847, 0.6048], ["O", "1a", 0.7105, 0.432, 0.3488], ["O", "1a", 0.8417, 0.1006, 0.1766], ["O", "1a", 0.8598, 0.6563, 0.8097], ["O", "1a", 0.8798, 0.0887, 0.8237], ["O", "1a", 0.9028, 0.4125, 0.0707], ["O", "1a", 0.9123, 0.7993, 0.1089], ["O", "1a", 0.9647, 0.8784, 0.3775]], "relaxed_in": "r²SCAN+U (U = 2.5 eV on Fe)", "starting_structure": "a calculated one from the Alexandria database"}, "ground_state": {"method": "r²SCAN+U", "program": "dft", "energy_above_hull_meV_per_atom": 88, "magnetic_order": "ferrimagnetic", "kind_of_order_is_decided_in_this_method": false}, "notes_on_the_results": {"notes": ["Electrons, whose edge lies at Γ: 140 mₑ along a, 4900 at 3° from c and 10000 at 3° from the normal to the ac plane, with a harmonic mean of 410. Their density-of-states mass, that of one band with both spins which would hold as many carriers as all their valleys do, is 13.7 mₑ. At the edge's own wavevector, the next band of its spin lies 0.15 eV higher. Among the states within 0.1 eV of the edge, that vertical distance falls to about 0.14 eV. The other spin's edge lies about 0.17 eV higher.", "Holes, whose edge lies at the zone-boundary point k = (0.5, 0.5, 0): 3.23 mₑ along b, 13.9 at 3° from the normal to the ab plane and 83 at 3° from a, with a harmonic mean of 7.62. Their density-of-states mass, that of one band with both spins which would hold as many carriers as all their valleys do, is 4.37 mₑ. At the edge's own wavevector, the next band of its spin lies 0.24 eV lower. Among the states within 0.1 eV of the edge, that vertical distance falls to about 0.16 eV. The other spin's edge lies about 0.18 eV lower.", "The remaining notes are on the crystal's structure and ground state.", "The crystal's relaxation moved far from the starting structure.", "The magnetic order is undecided, since the lowest states are too close to rank with confidence."], "on_the_method": {"known_error": "We have no test on magnets or on bands as narrow as its electrons' and holes', whose masses depend strongly on the functional and the U, and whose real carriers often hop as small polarons."}}, "run_times": {"this_property": ["r²SCAN+U single point with band energies, 4 runs (41 atoms, 72 k-points, spin-polarised): from 4.9 min (bands at 50 k-points) to 13 min (bands at 320 k-points) on 16 vCPUs (AMD EPYC), summing to 39 min.", "BoltzTraP2, band interpolation and Boltzmann transport (41 atoms, 15 bands, 311 irreducible k-points): 6 s on 4 vCPUs (AMD EPYC).", "Together these used 10 vCPU-hours."]}}